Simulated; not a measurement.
{"formula": "Ta6S", "space_group": "C2/c", "property": "optical response and colour of a metal", "method": {"name": "r²SCAN", "program": "dft", "known_error": "In our tests on 21 metals, its reflectance near 633 nm missed the measured one by 4 percentage points in the median, but by 19 to 28 in copper, TiN and AuAl₂, and in an earlier test by 38 in VN."}, "notes": ["The spectrum is that of independent particles, without local fields or spin–orbit coupling. The free electrons' damping isn't calculated, but taken as 0.1 eV. The transitions between bands are smeared by 0.1 eV, and their lifetimes, which would smooth peaks and dips, are left out.", "A reflectance is a flat surface's at normal incidence, and the colour is that of its mirror reflection in daylight. They and ε are means over polarisations. The film is free-standing and has that mean ε, and the sunlight is AM1.5G. The sphere is far smaller than the wavelength, and a value for a range is a mean over photon energy.", "The lowest plasmon is taken as the first energy at which ε₁ rises through zero with an ε₂ under 2, or under 5 if that zero is sharp. The strongest peak of energy loss can lie far higher. Over 8 eV ε₁ often grazes zero, so the plasmon can be many eV wide, and another zero could have counted. Its energy hasn't been tested against measurement."], "structure": {"cell": {"a": 14.2, "b": 5.275, "c": 14.835, "beta": 118.08}, "sites": [["Ta", "8f", 0.0363, 0.1476, 0.1742], ["Ta", "8f", 0.0631, 0.3369, 0.5943], ["Ta", "8f", 0.106, 0.319, 0.8174], ["Ta", "8f", 0.1609, 0.1595, 0.0459], ["Ta", "8f", 0.2111, 0.1478, 0.3969], ["Ta", "8f", 0.2477, 0.4076, 0.2518], ["S", "8f", 0.1089, 0.4138, 0.4565]], "relaxed_in": "r²SCAN", "starting_structure": "a measured one from the Crystallography Open Database"}, "values": {"unscreened_plasma_energy_of_free_electrons_eV": 1.51, "least_unscreened_plasma_energy_over_polarisations_eV": 1.38, "polarisation_of_plasmon_and_onset": "in the direction in which the crystal conducts best", "lowest_plasmon_eV": 22.21, "interband_onset_eV": null, "reflectance_percent": {"450 nm": 54, "550 nm": 55, "633 nm": 56, "650 nm": 56}, "permittivity_at_633_nm": {"ε1": 4.9, "ε2": 27}, "interband_ε2": {"0.5 eV": 79, "0.75 eV": 54, "1 eV": 42, "1.25 eV": 36, "1.5 eV": 31, "2 eV": 27, "3 eV": 18, "5 eV": 12}, "colour_CIELAB": {"L*": 79, "a*": 0, "b*": 2, "C*": 2}, "sunlight_absorbed_by_an_opaque_piece_percent": 42, "daylight_through_a_10_nm_film_percent": 17, "width_of_hyperbolic_range_eV": 0.0, "absorption_of_a_small_sphere_in_water_um2_per_um3": {"400 to 700 nm": 11, "700 to 1350 nm": 3.8}, "mean_interband_ε2_from_800_to_2500_nm": 46}, "ground_state": {"method": "r²SCAN", "program": "dft", "energy_above_hull_meV_per_atom": 0, "magnetic_order": "none"}, "notes_on_the_results": {"notes": ["The free electrons' plasma energy is 1.51 eV (1.6 at 43° from a, 1.5 along b and 1.4 at 15° from c). The plasmon is given for light polarised in the direction in which the crystal conducts best. That polarisation's ε₁ first rises through zero at 3.27 eV, but with an ε₂ of 17 that is too damped to count as a plasmon. The lowest zero that is sharp, or has little loss, is the plasmon at 22.21 eV.", "For light polarised in the direction in which the crystal conducts best, the ε₂ of the transitions between bands is already over 1 at 0.3 eV, the lowest energy that is looked at, so no onset is given. A clear window, in which it stays under 1 just above the plasmon, is looked for only where the plasmon lies under 5 eV.", "The absorption of a small sphere of it in water has no strong, clear peak between 0.5 and 5 eV, but rises to 43 μm² per μm³ by 5 eV. The sphere's plasmon needs ε₁ near −3.5 and a small ε₂.", "From 3.35 eV to 4.92 eV, ε₁ is negative for one polarisation and positive for another, and that is the widest of several such stretches. But to count as hyperbolic it has to be larger in size than ε₂ in both, and no such range is 0.05 eV wide. Within that stretch it comes nearest at 4.36 eV, where ε is −0.66 + 13i at 53° from c and 0.55 + 12i at 25° from a."]}, "run_times": {"this_property": ["r²SCAN single point with independent-particle optics (28 atoms, 135 k-points, 264 empty bands): 4.3 h on 16 vCPUs (AMD EPYC)."]}}